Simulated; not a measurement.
{"material": "amorphous HfO₂ on 3C-SiC", "family": "amorphous insulators on silicon, germanium and other cubic channels", "design": {"channel": "3C-SiC", "host": "Hf", "guest": "Hf", "share": 0.1, "nitrogen": 0}, "what": "one periodic stack of amorphous HfO₂ and 3C-SiC(001), with two interfaces", "formula": "Hf26C60O72Si70", "method": "A stack is periodic, with two abrupt interfaces on 3C-SiC(001), and has no native oxide, interlayer, hydrogen or fixed charge. Both of the channel's faces end in Si. The insulator has just enough extra anions to take the electrons of the faces' cut bonds. The insulator was melted and quenched between the faces by the learned potential PET-MAD, with every mass set to 25 u, under restraints that keep the channel whole, its back bonds free of anions, the anions apart and the film unpolarised. Then r²SCAN relaxed it for up to about eight steps at one k-point, with the channel's inner planes held, and lined up the two sides by the potentials at their atoms. The insulator's edges are medians over 6 cells of the glass alone, which PET-MAD quenched and r²SCAN relaxed. They are from PBE0 with 1/ε∞ of exact exchange, in one snapshot of PET-MAD's zero-point and 300 K vibrations. The channel's edges are HSE06's at r²SCAN's lattice, with the valence edge raised as spin–orbit coupling raises r²SCAN's. The code is our DFT code, but for the channel's lattice and spin–orbit shift and the glass's ε∞, which are VASP's.", "check_against_measurements": {"summary": "This method failed its check, against internal photoemission from one group on 12 channels and photoemission from seven groups on silicon. Between channels, a change in the insulator's conduction edge over the channel's valence edge was 0.68 eV off (root mean square), where 0.5 was allowed and predicting no change gives 0.70. A change of insulator was 0.69 eV off for electrons, against 0.64, and 0.87 for holes, against 0.92. Without silica, both were about twice as far off as predicting no change. Against internal photoemission, the conduction edges of insulators other than silica lay 0.5 eV too low on silicon, on average, and 0.5 eV too high on germanium. Barriers for holes were 0.7 eV too high on average, and Al₂O₃'s and HfO₂'s on silicon 0.9 to 2.3 eV too high. Nine of the alloy channels weren't compared, SiGe among them. The channel's gap, which the barrier for electrons subtracts, is unchecked, as are the density, the permittivity and the bonds.", "properties": {}}, "caveats": ["The potential feels no long-range field, and it sets where the ions near the interface end up, and so the interface's dipole. Melting eight pairs again in r²SCAN moved their mean barriers by up to 0.7 eV, and the standard errors leave that out.", "A stack has a gap if r²SCAN gives it over 0.3 eV at its one k-point. The others are averaged in, and the mean is unsound if they are the majority.", "By our own rule, a cell is partly crystallised if its cations' strongest Bragg peak is over half a perfect crystal's. Glassy ones have 0.15 to 0.4 of it, and some lie between.", "The hybrid's gaps of these glasses can miss those of real films by about 2 eV either way. Silica's is 9.9 eV against a measured 8.9 (Afanas'ev and Stesmans, 2000)."], "this_stack": {"electron_barrier_ev": 2.329, "hole_barrier_ev": 1.682, "r2scan_gap_at_one_k_point_ev": 2.627}, "mean_of_all_stacks": {"electron_barrier_ev": 2.367, "hole_barrier_ev": 1.643, "percent_with_a_gap": 100.0}, "partly_crystallised": false, "strongest_bragg_peak_of_the_cations": 0.342, "mean_atom_of_the_channel_faces": {"bonds_to_insulator_anions": 2.0, "bonds_to_insulator_cations": 0.0, "bonds_along_the_face": 0.0, "share_with_under_four_bonds": 0.0}, "largest_force_left_ev_angstrom": 0.04, "quench_ps": 13.8, "structure_from_learned_potential": {"lattice_angstrom": [[8.708, 4.354, 0.0], [-4.354, 8.708, 0.0], [0.0, 0.0, 28.685]], "sites_fractional": [["Si", 0.0159, 0.0064, 0.4524], ["Si", 0.3056, 0.1033, 0.4542], ["Si", 0.1804, 0.3965, 0.4532], ["Si", 0.4655, 0.506, 0.4605], ["Si", 0.3729, 0.8001, 0.458], ["Si", 0.7307, 0.896, 0.4621], ["Si", 0.5987, 0.2003, 0.4557], ["Si", 0.891, 0.2997, 0.4523], ["Si", 0.8208, 0.5948, 0.4542], ["Si", 0.0978, 0.7, 0.4489], ["C", 0.2463, 0.2499, 0.4176], ["C", 0.3472, 0.9505, 0.4179], ["C", 0.4397, 0.6541, 0.4191], ["C", 0.5443, 0.3572, 0.4215], ["C", 0.6518, 0.0422, 0.4218], ["C", 0.751, 0.7464, 0.4207], ["C", 0.8488, 0.4489, 0.4144], ["C", 0.9524, 0.1513, 0.4164], ["C", 0.0521, 0.8538, 0.4148], ["C", 0.145, 0.5472, 0.4145], ["Si", 0.0999, 0.2002, 0.3783], ["Si", 0.2019, 0.9014, 0.3779], ["Si", 0.2979, 0.5998, 0.3786], ["Si", 0.3988, 0.3019, 0.3803], ["Si", 0.5018, 0.9965, 0.3811], ["Si", 0.5966, 0.6999, 0.3817], ["Si", 0.6944, 0.4023, 0.3801], ["Si", 0.7993, 0.0976, 0.3802], ["Si", 0.8986, 0.8005, 0.379], ["Si", 0.9973, 0.4983, 0.3772], ["C", 0.15, 0.05, 0.3415], ["C", 0.45, 0.15, 0.3415], ["C", 0.35, 0.45, 0.3415], ["C", 0.65, 0.55, 0.3415], ["C", 0.55, 0.85, 0.3415], ["C", 0.85, 0.95, 0.3415], ["C", 0.75, 0.25, 0.3415], ["C", 0.05, 0.35, 0.3415], ["C", 0.95, 0.65, 0.3415], ["C", 0.25, 0.75, 0.3415], ["Si", 0.0, 0.0, 0.3036], ["Si", 0.3, 0.1, 0.3036], ["Si", 0.2, 0.4, 0.3036], ["Si", 0.5, 0.5, 0.3036], ["Si", 0.4, 0.8, 0.3036], ["Si", 0.7, 0.9, 0.3036], ["Si", 0.6, 0.2, 0.3036], ["Si", 0.9, 0.3, 0.3036], ["Si", 0.8, 0.6, 0.3036], ["Si", 0.1, 0.7, 0.3036], ["C", 0.25, 0.25, 0.2656], ["C", 0.35, 0.95, 0.2656], ["C", 0.45, 0.65, 0.2656], ["C", 0.55, 0.35, 0.2656], ["C", 0.65, 0.05, 0.2656], ["C", 0.75, 0.75, 0.2656], ["C", 0.85, 0.45, 0.2656], ["C", 0.95, 0.15, 0.2656], ["C", 0.05, 0.85, 0.2656], ["C", 0.15, 0.55, 0.2656], ["Si", 0.1, 0.2, 0.2277], ["Si", 0.2, 0.9, 0.2277], ["Si", 0.3, 0.6, 0.2277], ["Si", 0.4, 0.3, 0.2277], ["Si", 0.5, 1.0, 0.2277], ["Si", 0.6, 0.7, 0.2277], ["Si", 0.7, 0.4, 0.2277], ["Si", 0.8, 0.1, 0.2277], ["Si", 0.9, 0.8, 0.2277], ["Si", 1.0, 0.5, 0.2277], ["C", 0.15, 0.05, 0.1897], ["C", 0.45, 0.15, 0.1897], ["C", 0.35, 0.45, 0.1897], ["C", 0.65, 0.55, 0.1897], ["C", 0.55, 0.85, 0.1897], ["C", 0.85, 0.95, 0.1897], ["C", 0.75, 0.25, 0.1897], ["C", 0.05, 0.35, 0.1897], ["C", 0.95, 0.65, 0.1897], ["C", 0.25, 0.75, 0.1897], ["Si", 0.0, 0.0, 0.1518], ["Si", 0.3, 0.1, 0.1518], ["Si", 0.2, 0.4, 0.1518], ["Si", 0.5, 0.5, 0.1518], ["Si", 0.4, 0.8, 0.1518], ["Si", 0.7, 0.9, 0.1518], ["Si", 0.6, 0.2, 0.1518], ["Si", 0.9, 0.3, 0.1518], ["Si", 0.8, 0.6, 0.1518], ["Si", 0.1, 0.7, 0.1518], ["C", 0.25, 0.25, 0.1138], ["C", 0.35, 0.95, 0.1138], ["C", 0.45, 0.65, 0.1138], ["C", 0.55, 0.35, 0.1138], ["C", 0.65, 0.05, 0.1138], ["C", 0.75, 0.75, 0.1138], ["C", 0.85, 0.45, 0.1138], ["C", 0.95, 0.15, 0.1138], ["C", 0.05, 0.85, 0.1138], ["C", 0.15, 0.55, 0.1138], ["Si", 0.0953, 0.1969, 0.0736], ["Si", 0.199, 0.9, 0.0763], ["Si", 0.3017, 0.5989, 0.0763], ["Si", 0.4032, 0.2998, 0.0749], ["Si", 0.4998, 0.0003, 0.0771], ["Si", 0.5975, 0.7009, 0.077], ["Si", 0.6957, 0.3992, 0.0744], ["Si", 0.8037, 0.1005, 0.0738], ["Si", 0.9029, 0.7997, 0.0769], ["Si", 0.9986, 0.4958, 0.0759], ["C", 0.1479, 0.0452, 0.0357], ["C", 0.4511, 0.1462, 0.0382], ["C", 0.3527, 0.4505, 0.0358], ["C", 0.6428, 0.5543, 0.0372], ["C", 0.5494, 0.8508, 0.0396], ["C", 0.8595, 0.946, 0.0365], ["C", 0.745, 0.2502, 0.0338], ["C", 0.0413, 0.3459, 0.0341], ["C", 0.9505, 0.6483, 0.0406], ["C", 0.2511, 0.7492, 0.0397], ["Si", 0.0147, 0.9671, 0.9944], ["Si", 0.2995, 0.1035, 0.0009], ["Si", 0.1993, 0.3944, 0.0006], ["Si", 0.4908, 0.5279, 0.9966], ["Si", 0.394, 0.817, 0.0027], ["Si", 0.7055, 0.8888, 0.0039], ["Si", 0.6023, 0.1659, 0.9976], ["Si", 0.8782, 0.3269, 0.9931], ["Si", 0.7967, 0.613, 0.0042], ["Si", 0.1051, 0.6825, 0.0038], ["Hf", 0.1485, 0.1041, 0.5712], ["O", 0.749, 0.75, 0.9743], ["Hf", 0.3714, 0.2198, 0.7918], ["O", 0.1795, 0.7815, 0.8188], ["O", 0.1246, 0.695, 0.662], ["O", 0.8365, 0.9451, 0.6437], ["Hf", 0.5929, 0.3088, 0.8908], ["O", 0.411, 0.623, 0.8133], ["O", 0.7994, 0.2598, 0.7755], ["O", 0.3055, 0.2162, 0.7162], ["O", 0.5991, 0.4926, 0.8619], ["O", 0.2262, 0.744, 0.4809], ["O", 0.3482, 0.958, 0.9742], ["O", 0.0217, 0.2586, 0.849], ["O", 0.5514, 0.12, 0.6722], ["Hf", 0.8814, 0.564, 0.5567], ["O", 0.4275, 0.7923, 0.7506], ["O", 0.4153, 0.5811, 0.69], ["O", 0.6959, 0.8394, 0.515], ["O", 0.1595, 0.052, 0.4838], ["Hf", 0.316, 0.0741, 0.6676], ["O", 0.5196, 0.4704, 0.9446], ["O", 0.8421, 0.4829, 0.9737], ["O", 0.4763, 0.3839, 0.5712], ["O", 0.1928, 0.2835, 0.5453], ["O", 0.0587, 0.402, 0.7148], ["O", 0.6201, 0.3665, 0.6551], ["Hf", 0.6965, 0.5569, 0.6572], ["O", 0.4491, 0.1528, 0.4816], ["O", 0.6914, 0.6098, 0.5895], ["Hf", 0.9988, 0.6231, 0.7246], ["O", 0.177, 0.9459, 0.7022], ["O", 0.8584, 0.2242, 0.682], ["O", 0.4209, 0.8927, 0.6643], ["O", 0.4457, 0.8517, 0.5045], ["O", 0.9583, 0.0722, 0.5606], ["Hf", 0.446, 0.6011, 0.8914], ["O", 0.7251, 0.1628, 0.8635], ["O", 0.8857, 0.3919, 0.5932], ["O", 0.0338, 0.1214, 0.7546], ["O", 0.4355, 0.6798, 0.972], ["O", 0.0325, 0.3551, 0.4786], ["O", 0.2135, 0.4073, 0.6401], ["O", 0.2565, 0.5342, 0.8814], ["O", 0.5983, 0.9068, 0.8147], ["O", 0.7494, 0.2465, 0.4794], ["O", 0.7621, 0.0084, 0.7285], ["O", 0.8574, 0.2604, 0.9418], ["Hf", 0.5523, 0.2275, 0.6047], ["O", 0.3575, 0.1485, 0.6054], ["O", 0.5415, 0.2274, 0.9513], ["Hf", 0.6642, 0.2724, 0.7202], ["O", 0.9365, 0.7645, 0.5746], ["O", 0.6484, 0.7236, 0.6972], ["Hf", 0.1384, 0.7343, 0.5938], ["O", 0.9634, 0.658, 0.4794], ["Hf", 0.2757, 0.4221, 0.7099], ["Hf", 0.0787, 0.943, 0.7907], ["O", 0.7692, 0.5209, 0.5008], ["Hf", 0.5289, 0.596, 0.7509], ["O", 0.9769, 0.825, 0.7423], ["Hf", 0.5273, 0.7282, 0.5548], ["Hf", 0.9563, 0.0337, 0.6932], ["Hf", 0.7243, 0.0513, 0.7993], ["O", 0.5571, 0.1541, 0.7691], ["Hf", 0.9948, 0.3156, 0.7835], ["O", 0.2039, 0.6123, 0.742], ["O", 0.9922, 0.5348, 0.791], ["Hf", 0.197, 0.571, 0.8184], ["O", 0.2482, 0.2488, 0.9739], ["O", 0.3148, 0.4488, 0.4839], ["O", 0.678, 0.1153, 0.5696], ["O", 0.4349, 0.2506, 0.8549], ["O", 0.0023, 0.0418, 0.9447], ["O", 0.698, 0.4862, 0.7304], ["Hf", 0.2845, 0.4422, 0.5723], ["O", 0.4604, 0.3962, 0.7507], ["O", 0.6647, 0.0226, 0.9741], ["Hf", 0.7997, 0.9493, 0.5702], ["O", 0.213, 0.9188, 0.5895], ["Hf", 0.402, 0.8522, 0.8197], ["O", 0.0604, 0.8147, 0.9733], ["Hf", 0.6371, 0.9191, 0.6715], ["O", 0.0947, 0.1448, 0.6432], ["O", 0.2809, 0.0282, 0.8028], ["O", 0.8805, 0.9595, 0.4816], ["O", 0.5254, 0.5825, 0.5051], ["O", 0.8968, 0.55, 0.6669], ["O", 0.1525, 0.5418, 0.9752], ["Hf", 0.9968, 0.3437, 0.6474], ["O", 0.0975, 0.5542, 0.5604], ["O", 0.2182, 0.3713, 0.7876], ["Hf", 0.2957, 0.7671, 0.6978], ["O", 0.9192, 0.9906, 0.8317], ["Hf", 0.9184, 0.1382, 0.8904], ["O", 0.344, 0.6581, 0.582], ["O", 0.616, 0.863, 0.6032], ["O", 0.4302, 0.8005, 0.8843]]}, "structure_after_r2scan": {"lattice_angstrom": [[8.708, 4.354, 0.0], [-4.354, 8.708, 0.0], [0.0, 0.0, 28.685]], "sites_fractional": [["Si", 0.0203, 0.0084, 0.4527], ["Si", 0.3089, 0.104, 0.4537], ["Si", 0.1852, 0.3977, 0.4536], ["Si", 0.4723, 0.5064, 0.4599], ["Si", 0.3798, 0.8006, 0.4582], ["Si", 0.7353, 0.8973, 0.4625], ["Si", 0.6018, 0.2008, 0.4555], ["Si", 0.8947, 0.3011, 0.4529], ["Si", 0.825, 0.5946, 0.4552], ["Si", 0.1035, 0.7023, 0.4495], ["C", 0.2488, 0.2511, 0.4175], ["C", 0.3502, 0.9507, 0.4179], ["C", 0.443, 0.654, 0.419], ["C", 0.5471, 0.3572, 0.4212], ["C", 0.6549, 0.0421, 0.4221], ["C", 0.7542, 0.7465, 0.4214], ["C", 0.8514, 0.4495, 0.4148], ["C", 0.9551, 0.1523, 0.4168], ["C", 0.0544, 0.8548, 0.4153], ["C", 0.1477, 0.5485, 0.4151], ["Si", 0.1015, 0.2011, 0.3786], ["Si", 0.2036, 0.9017, 0.3782], ["Si", 0.2999, 0.6003, 0.3788], ["Si", 0.4006, 0.3025, 0.3803], ["Si", 0.5037, 0.9968, 0.3812], ["Si", 0.5988, 0.7002, 0.3819], ["Si", 0.697, 0.4027, 0.3802], ["Si", 0.8015, 0.0981, 0.3806], ["Si", 0.9008, 0.8008, 0.3794], ["Si", 0.9994, 0.4991, 0.3776], ["C", 0.15, 0.05, 0.3415], ["C", 0.45, 0.15, 0.3415], ["C", 0.35, 0.45, 0.3415], ["C", 0.65, 0.55, 0.3415], ["C", 0.55, 0.85, 0.3415], ["C", 0.85, 0.95, 0.3415], ["C", 0.75, 0.25, 0.3415], ["C", 0.05, 0.35, 0.3415], ["C", 0.95, 0.65, 0.3415], ["C", 0.25, 0.75, 0.3415], ["Si", 0.0, 0.0, 0.3036], ["Si", 0.3, 0.1, 0.3036], ["Si", 0.2, 0.4, 0.3036], ["Si", 0.5, 0.5, 0.3036], ["Si", 0.4, 0.8, 0.3036], ["Si", 0.7, 0.9, 0.3036], ["Si", 0.6, 0.2, 0.3036], ["Si", 0.9, 0.3, 0.3036], ["Si", 0.8, 0.6, 0.3036], ["Si", 0.1, 0.7, 0.3036], ["C", 0.25, 0.25, 0.2656], ["C", 0.35, 0.95, 0.2656], ["C", 0.45, 0.65, 0.2656], ["C", 0.55, 0.35, 0.2656], ["C", 0.65, 0.05, 0.2656], ["C", 0.75, 0.75, 0.2656], ["C", 0.85, 0.45, 0.2656], ["C", 0.95, 0.15, 0.2656], ["C", 0.05, 0.85, 0.2656], ["C", 0.15, 0.55, 0.2656], ["Si", 0.1, 0.2, 0.2277], ["Si", 0.2, 0.9, 0.2277], ["Si", 0.3, 0.6, 0.2277], ["Si", 0.4, 0.3, 0.2277], ["Si", 0.5, 1.0, 0.2277], ["Si", 0.6, 0.7, 0.2277], ["Si", 0.7, 0.4, 0.2277], ["Si", 0.8, 0.1, 0.2277], ["Si", 0.9, 0.8, 0.2277], ["Si", 1.0, 0.5, 0.2277], ["C", 0.15, 0.05, 0.1897], ["C", 0.45, 0.15, 0.1897], ["C", 0.35, 0.45, 0.1897], ["C", 0.65, 0.55, 0.1897], ["C", 0.55, 0.85, 0.1897], ["C", 0.85, 0.95, 0.1897], ["C", 0.75, 0.25, 0.1897], ["C", 0.05, 0.35, 0.1897], ["C", 0.95, 0.65, 0.1897], ["C", 0.25, 0.75, 0.1897], ["Si", 0.0, 0.0, 0.1518], ["Si", 0.3, 0.1, 0.1518], ["Si", 0.2, 0.4, 0.1518], ["Si", 0.5, 0.5, 0.1518], ["Si", 0.4, 0.8, 0.1518], ["Si", 0.7, 0.9, 0.1518], ["Si", 0.6, 0.2, 0.1518], ["Si", 0.9, 0.3, 0.1518], ["Si", 0.8, 0.6, 0.1518], ["Si", 0.1, 0.7, 0.1518], ["C", 0.25, 0.25, 0.1138], ["C", 0.35, 0.95, 0.1138], ["C", 0.45, 0.65, 0.1138], ["C", 0.55, 0.35, 0.1138], ["C", 0.65, 0.05, 0.1138], ["C", 0.75, 0.75, 0.1138], ["C", 0.85, 0.45, 0.1138], ["C", 0.95, 0.15, 0.1138], ["C", 0.05, 0.85, 0.1138], ["C", 0.15, 0.55, 0.1138], ["Si", 0.0957, 0.1974, 0.0737], ["Si", 0.1992, 0.8998, 0.0763], ["Si", 0.3019, 0.5992, 0.076], ["Si", 0.4032, 0.3001, 0.0746], ["Si", 0.4998, 0.0007, 0.0769], ["Si", 0.5975, 0.7014, 0.0771], ["Si", 0.6964, 0.3995, 0.0743], ["Si", 0.8032, 0.1007, 0.0737], ["Si", 0.9031, 0.8002, 0.0768], ["Si", 0.9982, 0.4961, 0.0756], ["C", 0.1486, 0.0457, 0.0365], ["C", 0.4511, 0.1469, 0.038], ["C", 0.3538, 0.4513, 0.0355], ["C", 0.6441, 0.5552, 0.0381], ["C", 0.5492, 0.8508, 0.0399], ["C", 0.859, 0.9467, 0.0368], ["C", 0.7452, 0.2502, 0.0335], ["C", 0.0415, 0.3459, 0.0338], ["C", 0.9507, 0.6492, 0.0405], ["C", 0.2509, 0.7494, 0.0396], ["Si", 0.0151, 0.9702, 0.9957], ["Si", 0.2993, 0.1032, 0.0012], ["Si", 0.1997, 0.3958, 0.0006], ["Si", 0.4945, 0.5287, 0.9973], ["Si", 0.3945, 0.8164, 0.003], ["Si", 0.7048, 0.8897, 0.0042], ["Si", 0.6011, 0.1679, 0.9972], ["Si", 0.878, 0.3262, 0.9926], ["Si", 0.7967, 0.6133, 0.0046], ["Si", 0.1044, 0.6847, 0.0036], ["Hf", 0.1727, 0.1074, 0.5729], ["O", 0.7483, 0.7502, 0.975], ["Hf", 0.4082, 0.2324, 0.7932], ["O", 0.2161, 0.7917, 0.8185], ["O", 0.1549, 0.7048, 0.662], ["O", 0.868, 0.9543, 0.6434], ["Hf", 0.6317, 0.3183, 0.8951], ["O", 0.4476, 0.6312, 0.8148], ["O", 0.8342, 0.2683, 0.7751], ["O", 0.3403, 0.2267, 0.7166], ["O", 0.6404, 0.5029, 0.8669], ["O", 0.2322, 0.7473, 0.4814], ["O", 0.3474, 0.9575, 0.9748], ["O", 0.0456, 0.274, 0.8508], ["O", 0.5843, 0.1282, 0.6725], ["Hf", 0.9059, 0.5663, 0.5553], ["O", 0.4562, 0.7995, 0.7511], ["O", 0.4518, 0.5891, 0.69], ["O", 0.709, 0.8386, 0.5158], ["O", 0.1645, 0.0535, 0.4833], ["Hf", 0.3513, 0.0832, 0.6689], ["O", 0.5392, 0.4744, 0.9464], ["O", 0.8425, 0.483, 0.9743], ["O", 0.501, 0.3872, 0.5711], ["O", 0.2142, 0.2862, 0.5466], ["O", 0.0917, 0.4127, 0.715], ["O", 0.655, 0.3736, 0.6544], ["Hf", 0.7256, 0.5666, 0.6576], ["O", 0.4523, 0.153, 0.4812], ["O", 0.7176, 0.6084, 0.589], ["Hf", 0.0321, 0.633, 0.7242], ["O", 0.2139, 0.9539, 0.7036], ["O", 0.8921, 0.233, 0.6824], ["O", 0.4559, 0.9017, 0.6647], ["O", 0.4613, 0.8464, 0.5037], ["O", 0.9838, 0.0725, 0.5621], ["Hf", 0.4785, 0.6091, 0.8919], ["O", 0.7527, 0.1674, 0.8623], ["O", 0.9198, 0.3971, 0.593], ["O", 0.068, 0.1319, 0.7547], ["O", 0.4375, 0.6795, 0.9723], ["O", 0.0375, 0.3555, 0.4795], ["O", 0.2447, 0.4152, 0.6399], ["O", 0.2873, 0.546, 0.8815], ["O", 0.6341, 0.9114, 0.8131], ["O", 0.7516, 0.2477, 0.4793], ["O", 0.7955, 0.0191, 0.728], ["O", 0.8525, 0.2646, 0.9397], ["Hf", 0.5816, 0.2346, 0.6049], ["O", 0.3878, 0.1536, 0.6062], ["O", 0.5451, 0.2305, 0.9503], ["Hf", 0.7012, 0.2789, 0.7195], ["O", 0.96, 0.7665, 0.5746], ["O", 0.6845, 0.734, 0.6988], ["Hf", 0.1638, 0.7389, 0.5932], ["O", 0.9692, 0.6599, 0.4802], ["Hf", 0.3089, 0.4309, 0.7099], ["Hf", 0.1165, 0.9541, 0.7904], ["O", 0.7816, 0.5195, 0.5026], ["Hf", 0.5631, 0.6052, 0.7518], ["O", 0.0117, 0.8362, 0.7424], ["Hf", 0.5523, 0.726, 0.5543], ["Hf", 0.9894, 0.0412, 0.6933], ["Hf", 0.7567, 0.0593, 0.7986], ["O", 0.5914, 0.1641, 0.7689], ["Hf", 0.0282, 0.3265, 0.7843], ["O", 0.2381, 0.6217, 0.7416], ["O", 0.0263, 0.5458, 0.7907], ["Hf", 0.231, 0.581, 0.8183], ["O", 0.2486, 0.249, 0.9747], ["O", 0.3216, 0.4503, 0.4837], ["O", 0.7023, 0.1152, 0.5707], ["O", 0.4768, 0.2688, 0.8546], ["O", 0.0086, 0.0538, 0.9474], ["O", 0.7294, 0.4927, 0.7303], ["Hf", 0.3095, 0.4465, 0.5709], ["O", 0.4891, 0.4098, 0.7525], ["O", 0.6629, 0.0232, 0.9747], ["Hf", 0.8251, 0.9498, 0.5695], ["O", 0.2409, 0.9218, 0.5884], ["Hf", 0.4363, 0.8617, 0.8204], ["O", 0.0589, 0.8183, 0.9737], ["Hf", 0.6708, 0.9264, 0.6713], ["O", 0.1259, 0.1511, 0.6441], ["O", 0.3172, 0.0401, 0.8045], ["O", 0.8855, 0.9638, 0.483], ["O", 0.537, 0.578, 0.5048], ["O", 0.9265, 0.5572, 0.6669], ["O", 0.1515, 0.5431, 0.9754], ["Hf", 0.0288, 0.353, 0.6478], ["O", 0.1245, 0.5604, 0.5593], ["O", 0.2499, 0.3795, 0.7887], ["Hf", 0.3311, 0.7739, 0.6968], ["O", 0.9554, 0.0013, 0.8322], ["Hf", 0.9425, 0.1454, 0.8894], ["O", 0.3699, 0.6618, 0.5835], ["O", 0.6477, 0.8582, 0.6044], ["O", 0.4676, 0.8089, 0.8849]]}, "definitions": "The barrier for holes is the channel's valence edge less the insulator's, and that for electrons is the insulator's conduction edge less the channel's. By our own rule, the glass's valence edge passes over one filled level for every 20 anions, which in oxides usually puts it 0.2 to 0.7 eV under the highest, and with nitrogen can put it further. Its conduction edge passes over up to as many empty levels that are spread over fewer than ten atoms.", "run_times": ["r²SCAN and HSE06 on the channel's crystal in our DFT code (8 atoms): 9 s on 16 vCPUs (AMD EPYC).", "melt, quench and vibrations of the glass with PET-MAD, 6 runs (99 atoms): 858 to 1,550 s each on 4 vCPUs (AMD EPYC, Intel Xeon).", "r²SCAN relaxation of the glass in our DFT code, 6 runs (99 atoms): 121 to 575 s each on 16 vCPUs (AMD EPYC, Intel Xeon).", "levels of the glass in our DFT code, once with HSE06 and twice with dielectric-dependent PBE0, 6 runs (99 atoms): 457 to 883 s each on 16 vCPUs (AMD EPYC, Intel Xeon).", "melt and quench of the insulator on the channel with PET-MAD, 10 runs (228 atoms): 994 to 1,746 s each on 16 vCPUs (AMD EPYC).", "r²SCAN relaxation of the stack in our DFT code, 10 runs (228 atoms): 122 to 511 s each on 16 vCPUs (AMD EPYC, Intel Xeon)."]}